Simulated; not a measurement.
{"material": "amorphous Sr₂Y₂O₅ on 4H-SiC", "family": "amorphous insulators on GaN and silicon carbide", "design": {"channel": "4H-SiC", "host": "Y", "guest": "Sr", "share": 0.5, "nitrogen": 0}, "what": "one periodic stack of amorphous Sr₂Y₂O₅ and 4H-SiC(0001), with two interfaces", "formula": "Sr20Y20C120H24O62Si120", "method": "Quenched from the melt with the learned potential PET-MAD, and partly relaxed in r²SCAN with the channel's inner planes held. The barriers use this stack's line-up, HSE06 edges for the channel, and dielectric-dependent PBE0 edges for the vibrating glass. The channel is two mirrored halves, whose backs are capped with hydrogen and face each other across a gap.", "check_against_measurements": {"summary": "Barriers for holes were compared with 18 photoemission values from three groups, mostly of simple oxides on GaN. A change of insulator within one group's values was 0.63 eV off, against 1.03 eV for predicting no change, but among the metal oxides alone it was hardly better than predicting no change. Barriers for electrons failed the same check (1.6 eV off, no better than no change), and oxynitrides, the interface's own dipole and the other properties are unchecked.", "properties": {"barrier for holes": {"bar": "missed, with an error in a change of 0.63 eV, where 0.5 was allowed and predicting no change gives 1.03", "least_change_taken_as_resolved": "0.65 eV"}}, "failed": {"barrier for electrons": "an error in a change of 1.63 eV, against a bar of 0.50 and 1.60 for predicting no change"}}, "known_limit": "Against 12 measured cases on GaN and SiC, ten of this method's conduction edges were within about 0.8 eV, as often high as low. MgO's was about 3 eV too low, and that of an oxide of Al and Ti 1.5 eV too high. So a change in the barrier for electrons between insulators was no better than predicting none.", "caveats": ["By our own rule, a cell is partly crystallised if its cations' strongest Bragg peak is over half a perfect crystal's. Glassy ones have 0.15 to 0.4 of it, and some lie between.", "The hybrid's gaps of these glasses can miss those of real films by about 2 eV either way. Silica's is 9.9 eV against a measured 8.9 (Afanas'ev and Stesmans, 2000), and MgO's barriers on GaN are 2.3 eV for holes and 0.1 for electrons, against a measured 1.2 and 2.8 (Supardan and colleagues, 2019)."], "quench_ps": 13.8, "partly_crystallised": false, "strongest_bragg_peak_of_the_cations": 0.277, "barriers_ev": {"electrons": 0.071, "holes": 1.899}, "r2scan_gap_at_one_k_point_ev": 1.923, "largest_force_left_ev_angstrom": 0.069, "structure_from_learned_potential": {"lattice_angstrom": [[9.228, 5.328, 0.0], [-9.228, 5.328, 0.0], [0.0, 0.0, 48.532]], "sites_fractional": [["Si", 0.9987, 0.501, 0.5653], ["Si", 0.1674, 0.8417, 0.5642], ["Si", 0.9994, 0.0038, 0.566], ["Si", 0.1674, 0.3441, 0.5652], ["Si", 0.3343, 0.672, 0.555], ["Si", 0.3334, 0.1756, 0.5665], ["Si", 0.5068, 0.5055, 0.5646], ["Si", 0.6696, 0.8346, 0.5658], ["Si", 0.5007, 0.0068, 0.5651], ["Si", 0.6636, 0.3362, 0.5659], ["Si", 0.8367, 0.6686, 0.5658], ["Si", 0.8329, 0.1701, 0.5668], ["C", 0.1651, 0.67, 0.5515], ["C", 0.3344, 0.0076, 0.552], ["C", 0.1662, 0.1729, 0.553], ["C", 0.3378, 0.5054, 0.5509], ["C", 0.5033, 0.8389, 0.5518], ["C", 0.4997, 0.3365, 0.5517], ["C", 0.671, 0.6707, 0.5517], ["C", 0.8327, 0.0033, 0.5527], ["C", 0.6678, 0.1712, 0.5523], ["C", 0.833, 0.5011, 0.5523], ["C", 0.9998, 0.8373, 0.5517], ["C", 0.9985, 0.3359, 0.5519], ["Si", 0.165, 0.6668, 0.5119], ["Si", 0.3336, 0.0025, 0.5132], ["Si", 0.1662, 0.1672, 0.5136], ["Si", 0.3341, 0.4996, 0.5118], ["Si", 0.502, 0.8352, 0.5121], ["Si", 0.5001, 0.3334, 0.5131], ["Si", 0.6683, 0.6675, 0.5131], ["Si", 0.8336, 0.0007, 0.5135], ["Si", 0.6672, 0.1682, 0.5134], ["Si", 0.8326, 0.4995, 0.5133], ["Si", 0.9995, 0.8344, 0.5131], ["Si", 0.9986, 0.3327, 0.5132], ["C", 0.1667, 0.5, 0.4999], ["C", 0.3333, 0.8333, 0.4999], ["C", 0.1667, 1.0, 0.4999], ["C", 0.3333, 0.3333, 0.4999], ["C", 0.5, 0.6667, 0.4999], ["C", 0.5, 0.1667, 0.4999], ["C", 0.6667, 0.5, 0.4999], ["C", 0.8333, 0.8333, 0.4999], ["C", 0.6667, 1.0, 0.4999], ["C", 0.8333, 0.3333, 0.4999], ["C", 0.0, 0.6667, 0.4999], ["C", 0.0, 0.1667, 0.4999], ["Si", 0.1667, 0.5, 0.4609], ["Si", 0.3333, 0.8333, 0.4609], ["Si", 0.1667, 1.0, 0.4609], ["Si", 0.3333, 0.3333, 0.4609], ["Si", 0.5, 0.6667, 0.4609], ["Si", 0.5, 0.1667, 0.4609], ["Si", 0.6667, 0.5, 0.4609], ["Si", 0.8333, 0.8333, 0.4609], ["Si", 0.6667, 1.0, 0.4609], ["Si", 0.8333, 0.3333, 0.4609], ["Si", 0.0, 0.6667, 0.4609], ["Si", 0.0, 0.1667, 0.4609], ["C", 0.1667, 0.6667, 0.4479], ["C", 0.3333, 0.0, 0.4479], ["C", 0.1667, 0.1667, 0.4479], ["C", 0.3333, 0.5, 0.4479], ["C", 0.5, 0.8333, 0.4479], ["C", 0.5, 0.3333, 0.4479], ["C", 0.6667, 0.6667, 0.4479], ["C", 0.8333, 0.0, 0.4479], ["C", 0.6667, 0.1667, 0.4479], ["C", 0.8333, 0.5, 0.4479], ["C", 0.0, 0.8333, 0.4479], ["C", 0.0, 0.3333, 0.4479], ["Si", 0.1667, 0.6667, 0.409], ["Si", 0.3333, 0.0, 0.409], ["Si", 0.1667, 0.1667, 0.409], ["Si", 0.3333, 0.5, 0.409], ["Si", 0.5, 0.8333, 0.409], ["Si", 0.5, 0.3333, 0.409], ["Si", 0.6667, 0.6667, 0.409], ["Si", 0.8333, 0.0, 0.409], ["Si", 0.6667, 0.1667, 0.409], ["Si", 0.8333, 0.5, 0.409], ["Si", 0.0, 0.8333, 0.409], ["Si", 0.0, 0.3333, 0.409], ["C", 1.0, 0.5, 0.3962], ["C", 0.1667, 0.8333, 0.3962], ["C", 0.0, 0.0, 0.3962], ["C", 0.1667, 0.3333, 0.3962], ["C", 0.3333, 0.6667, 0.3962], ["C", 0.3333, 0.1667, 0.3962], ["C", 0.5, 0.5, 0.3962], ["C", 0.6667, 0.8333, 0.3962], ["C", 0.5, 1.0, 0.3962], ["C", 0.6667, 0.3333, 0.3962], ["C", 0.8333, 0.6667, 0.3962], ["C", 0.8333, 0.1667, 0.3962], ["Si", 1.0, 0.5, 0.3571], ["Si", 0.1667, 0.8333, 0.3571], ["Si", 0.0, 0.0, 0.3571], ["Si", 0.1667, 0.3333, 0.3571], ["Si", 0.3333, 0.6667, 0.3571], ["Si", 0.3333, 0.1667, 0.3571], ["Si", 0.5, 0.5, 0.3571], ["Si", 0.6667, 0.8333, 0.3571], ["Si", 0.5, 1.0, 0.3571], ["Si", 0.6667, 0.3333, 0.3571], ["Si", 0.8333, 0.6667, 0.3571], ["Si", 0.8333, 0.1667, 0.3571], ["C", 0.1667, 0.6667, 0.3441], ["C", 0.3333, 0.0, 0.3441], ["C", 0.1667, 0.1667, 0.3441], ["C", 0.3333, 0.5, 0.3441], ["C", 0.5, 0.8333, 0.3441], ["C", 0.5, 0.3333, 0.3441], ["C", 0.6667, 0.6667, 0.3441], ["C", 0.8333, 0.0, 0.3441], ["C", 0.6667, 0.1667, 0.3441], ["C", 0.8333, 0.5, 0.3441], ["C", 0.0, 0.8333, 0.3441], ["C", 0.0, 0.3333, 0.3441], ["H", 0.1667, 0.6667, 0.3221], ["H", 0.3333, 0.0, 0.3221], ["H", 0.1667, 0.1667, 0.3221], ["H", 0.3333, 0.5, 0.3221], ["H", 0.5, 0.8333, 0.3221], ["H", 0.5, 0.3333, 0.3221], ["H", 0.6667, 0.6667, 0.3221], ["H", 0.8333, 0.0, 0.3221], ["H", 0.6667, 0.1667, 0.3221], ["H", 0.8333, 0.5, 0.3221], ["H", 0.0, 0.8333, 0.3221], ["H", 0.0, 0.3333, 0.3221], ["Si", 0.0021, 0.5007, 0.9982], ["Si", 0.1661, 0.8356, 0.9984], ["Si", 0.9977, 0.9987, 0.9996], ["Si", 0.17, 0.3353, 0.9993], ["Si", 0.3351, 0.6649, 0.9996], ["Si", 0.3328, 0.1674, 0.9986], ["Si", 0.5049, 0.4974, 0.0002], ["Si", 0.6666, 0.8332, 0.0079], ["Si", 0.503, 0.0056, 0.9981], ["Si", 0.6727, 0.3382, 0.0001], ["Si", 0.838, 0.6715, 0.9987], ["Si", 0.8341, 0.1704, 0.9993], ["C", 0.1689, 0.6677, 0.0117], ["C", 0.3352, 0.0014, 0.0119], ["C", 0.1663, 0.1669, 0.0122], ["C", 0.3373, 0.5005, 0.0129], ["C", 0.4993, 0.8359, 0.0124], ["C", 0.5018, 0.3315, 0.0131], ["C", 0.6691, 0.6669, 0.0134], ["C", 0.8328, 0.0025, 0.0136], ["C", 0.668, 0.1683, 0.0127], ["C", 0.8379, 0.5045, 0.0127], ["C", 0.0012, 0.8353, 0.0131], ["C", 0.0022, 0.3346, 0.0123], ["Si", 0.1663, 0.6664, 0.0511], ["Si", 0.3337, 0.0007, 0.0511], ["Si", 0.167, 0.1667, 0.0513], ["Si", 0.3333, 0.4994, 0.0517], ["Si", 0.4988, 0.8341, 0.0524], ["Si", 0.4997, 0.3323, 0.0517], ["Si", 0.6674, 0.6659, 0.0527], ["Si", 0.8341, 0.0014, 0.0527], ["Si", 0.6666, 0.1672, 0.0516], ["Si", 0.8349, 0.5011, 0.0514], ["Si", 0.0008, 0.8335, 0.0516], ["Si", 0.0003, 0.334, 0.0514], ["C", 0.1667, 0.5, 0.0647], ["C", 0.3333, 0.8333, 0.0647], ["C", 0.1667, 1.0, 0.0647], ["C", 0.3333, 0.3333, 0.0647], ["C", 0.5, 0.6667, 0.0647], ["C", 0.5, 0.1667, 0.0647], ["C", 0.6667, 0.5, 0.0647], ["C", 0.8333, 0.8333, 0.0647], ["C", 0.6667, 1.0, 0.0647], ["C", 0.8333, 0.3333, 0.0647], ["C", 0.0, 0.6667, 0.0647], ["C", 0.0, 0.1667, 0.0647], ["Si", 0.1667, 0.5, 0.1038], ["Si", 0.3333, 0.8333, 0.1038], ["Si", 0.1667, 1.0, 0.1038], ["Si", 0.3333, 0.3333, 0.1038], ["Si", 0.5, 0.6667, 0.1038], ["Si", 0.5, 0.1667, 0.1038], ["Si", 0.6667, 0.5, 0.1038], ["Si", 0.8333, 0.8333, 0.1038], ["Si", 0.6667, 1.0, 0.1038], ["Si", 0.8333, 0.3333, 0.1038], ["Si", 0.0, 0.6667, 0.1038], ["Si", 0.0, 0.1667, 0.1038], ["C", 0.1667, 0.6667, 0.1168], ["C", 0.3333, 0.0, 0.1168], ["C", 0.1667, 0.1667, 0.1168], ["C", 0.3333, 0.5, 0.1168], ["C", 0.5, 0.8333, 0.1168], ["C", 0.5, 0.3333, 0.1168], ["C", 0.6667, 0.6667, 0.1168], ["C", 0.8333, 0.0, 0.1168], ["C", 0.6667, 0.1667, 0.1168], ["C", 0.8333, 0.5, 0.1168], ["C", 0.0, 0.8333, 0.1168], ["C", 0.0, 0.3333, 0.1168], ["Si", 0.1667, 0.6667, 0.1557], ["Si", 0.3333, 0.0, 0.1557], ["Si", 0.1667, 0.1667, 0.1557], ["Si", 0.3333, 0.5, 0.1557], ["Si", 0.5, 0.8333, 0.1557], ["Si", 0.5, 0.3333, 0.1557], ["Si", 0.6667, 0.6667, 0.1557], ["Si", 0.8333, 0.0, 0.1557], ["Si", 0.6667, 0.1667, 0.1557], ["Si", 0.8333, 0.5, 0.1557], ["Si", 0.0, 0.8333, 0.1557], ["Si", 0.0, 0.3333, 0.1557], ["C", 1.0, 0.5, 0.1685], ["C", 0.1667, 0.8333, 0.1685], ["C", 0.0, 0.0, 0.1685], ["C", 0.1667, 0.3333, 0.1685], ["C", 0.3333, 0.6667, 0.1685], ["C", 0.3333, 0.1667, 0.1685], ["C", 0.5, 0.5, 0.1685], ["C", 0.6667, 0.8333, 0.1685], ["C", 0.5, 1.0, 0.1685], ["C", 0.6667, 0.3333, 0.1685], ["C", 0.8333, 0.6667, 0.1685], ["C", 0.8333, 0.1667, 0.1685], ["Si", 1.0, 0.5, 0.2075], ["Si", 0.1667, 0.8333, 0.2075], ["Si", 0.0, 0.0, 0.2075], ["Si", 0.1667, 0.3333, 0.2075], ["Si", 0.3333, 0.6667, 0.2075], ["Si", 0.3333, 0.1667, 0.2075], ["Si", 0.5, 0.5, 0.2075], ["Si", 0.6667, 0.8333, 0.2075], ["Si", 0.5, 1.0, 0.2075], ["Si", 0.6667, 0.3333, 0.2075], ["Si", 0.8333, 0.6667, 0.2075], ["Si", 0.8333, 0.1667, 0.2075], ["C", 0.1667, 0.6667, 0.2205], ["C", 0.3333, 0.0, 0.2205], ["C", 0.1667, 0.1667, 0.2205], ["C", 0.3333, 0.5, 0.2205], ["C", 0.5, 0.8333, 0.2205], ["C", 0.5, 0.3333, 0.2205], ["C", 0.6667, 0.6667, 0.2205], ["C", 0.8333, 0.0, 0.2205], ["C", 0.6667, 0.1667, 0.2205], ["C", 0.8333, 0.5, 0.2205], ["C", 0.0, 0.8333, 0.2205], ["C", 0.0, 0.3333, 0.2205], ["H", 0.1667, 0.6667, 0.2426], ["H", 0.3333, 0.0, 0.2426], ["H", 0.1667, 0.1667, 0.2426], ["H", 0.3333, 0.5, 0.2426], ["H", 0.5, 0.8333, 0.2426], ["H", 0.5, 0.3333, 0.2426], ["H", 0.6667, 0.6667, 0.2426], ["H", 0.8333, 0.0, 0.2426], ["H", 0.6667, 0.1667, 0.2426], ["H", 0.8333, 0.5, 0.2426], ["H", 0.0, 0.8333, 0.2426], ["H", 0.0, 0.3333, 0.2426], ["O", 0.2066, 0.1674, 0.7845], ["Sr", 0.3372, 0.004, 0.6293], ["Sr", 0.7499, 0.9355, 0.9425], ["Y", 0.8459, 0.823, 0.627], ["O", 0.176, 0.5391, 0.7983], ["O", 0.843, 0.6672, 0.5993], ["Sr", 0.9953, 0.2134, 0.8709], ["O", 0.5011, 0.9702, 0.7996], ["O", 0.832, 0.674, 0.9657], ["Y", 0.7457, 0.3198, 0.8698], ["O", 0.2705, 0.7244, 0.8882], ["O", 0.0034, 0.5083, 0.5988], ["O", 0.6543, 0.3382, 0.5998], ["O", 0.9116, 0.8417, 0.7115], ["Sr", 0.0473, 0.9436, 0.8201], ["O", 0.8335, 0.1652, 0.9659], ["O", 0.717, 0.1931, 0.6613], ["Y", 0.8187, 0.343, 0.6266], ["Y", 0.5456, 0.1997, 0.8031], ["O", 0.2031, 0.1807, 0.7234], ["Sr", 0.3774, 0.6125, 0.6188], ["O", 0.1603, 0.1638, 0.8475], ["Sr", 0.3761, 0.2689, 0.8772], ["Y", 0.6796, 0.5776, 0.8221], ["O", 0.5607, 0.4755, 0.7294], ["O", 0.7813, 0.8086, 0.8392], ["O", 0.8352, 0.1312, 0.7239], ["O", 0.8511, 0.6371, 0.79], ["Sr", 0.5042, 0.5891, 0.6902], ["Y", 0.8422, 0.5215, 0.9371], ["O", 0.3474, 0.1623, 0.6649], ["O", 0.6366, 0.3747, 0.9073], ["O", 0.9933, 0.0015, 0.5997], ["O", 0.5191, 0.4011, 0.7932], ["O", 0.3177, 0.7737, 0.6422], ["O", 0.1607, 0.8398, 0.9654], ["O", 0.5404, 0.6974, 0.9114], ["O", 0.3583, 0.4434, 0.6507], ["O", 0.7234, 0.0995, 0.8581], ["O", 0.465, 0.7719, 0.8409], ["Sr", 0.6218, 0.0075, 0.7525], ["Sr", 0.1038, 0.9749, 0.9312], ["O", 0.3316, 0.1691, 0.9649], ["Sr", 0.2803, 0.3652, 0.8152], ["O", 0.6897, 0.8071, 0.6592], ["Sr", 0.4394, 0.9704, 0.8675], ["Y", 0.0954, 0.6859, 0.6309], ["O", 0.8122, 0.5376, 0.8508], ["O", 0.9718, 0.9918, 0.9671], ["Y", 0.7894, 0.9458, 0.6959], ["Y", 0.495, 0.3733, 0.6322], ["O", 0.9981, 0.4914, 0.9644], ["Sr", 0.7318, 0.7327, 0.7527], ["Sr", 0.7331, 0.673, 0.8846], ["O", 0.5085, 0.5095, 0.5977], ["Y", 0.5094, 0.197, 0.9394], ["O", 0.251, 0.4119, 0.9032], ["Sr", 0.14, 0.2118, 0.6299], ["Sr", 0.3141, 0.8165, 0.9348], ["O", 0.5234, 0.1874, 0.7518], ["Sr", 0.629, 0.9716, 0.634], ["Y", 0.0479, 0.6268, 0.8763], ["Sr", 0.9445, 0.322, 0.6912], ["O", 0.4885, 0.5063, 0.8528], ["Y", 0.1359, 0.0385, 0.689], ["O", 0.9574, 0.5075, 0.6575], ["O", 0.3347, 0.189, 0.6002], ["O", 0.1816, 0.3497, 0.9655], ["O", 0.9246, 0.4114, 0.9063], ["O", 0.0206, 0.8178, 0.6553], ["Y", 0.3852, 0.2821, 0.7524], ["O", 0.3527, 0.6684, 0.9661], ["O", 0.9443, 0.1004, 0.915], ["Y", 0.8684, 0.6238, 0.6845], ["O", 0.362, 0.0514, 0.9079], ["O", 0.5217, 0.4962, 0.9673], ["O", 0.6841, 0.3438, 0.9667], ["O", 0.7731, 0.317, 0.7973], ["Y", 0.6856, 0.9401, 0.8249], ["Y", 0.0044, 0.3043, 0.9362], ["O", 0.5027, 0.0015, 0.5979], ["O", 0.6616, 0.4873, 0.6642], ["O", 0.8324, 0.1773, 0.6006], ["O", 0.1655, 0.8398, 0.597], ["O", 0.9536, 0.7123, 0.9064], ["O", 0.1829, 0.3831, 0.5973], ["O", 0.987, 0.4252, 0.8513], ["O", 0.8433, 0.4579, 0.7118], ["O", 0.5096, 0.0086, 0.9641], ["Sr", 0.7479, 0.4355, 0.7558], ["O", 0.527, 0.2127, 0.8477], ["Y", 0.3902, 0.6129, 0.8769], ["Y", 0.3811, 0.5159, 0.9408], ["Y", 0.9615, 0.5133, 0.8129], ["O", 0.9931, 0.1008, 0.6707], ["O", 0.6642, 0.8267, 0.5993], ["Y", 0.3113, 0.757, 0.8112], ["Sr", 0.005, 0.1268, 0.7566], ["Sr", 0.5821, 0.2708, 0.6947], ["O", 0.1401, 0.7638, 0.8336], ["O", 0.7854, 0.9506, 0.7834], ["O", 0.6058, 0.8108, 0.7226]]}, "structure_after_r2scan": {"lattice_angstrom": [[9.228, 5.328, 0.0], [-9.228, 5.328, 0.0], [0.0, 0.0, 48.532]], "sites_fractional": [["Si", 0.996, 0.4963, 0.5652], ["Si", 0.1652, 0.8368, 0.5645], ["Si", 0.998, 0.9994, 0.566], ["Si", 0.1654, 0.3396, 0.5651], ["Si", 0.333, 0.6693, 0.5554], ["Si", 0.3315, 0.1715, 0.5661], ["Si", 0.5056, 0.504, 0.5641], ["Si", 0.6691, 0.8321, 0.5656], ["Si", 0.5004, 0.0036, 0.5649], ["Si", 0.6626, 0.3336, 0.5652], ["Si", 0.8353, 0.6663, 0.5661], ["Si", 0.8323, 0.1659, 0.5664], ["C", 0.1635, 0.6665, 0.5518], ["C", 0.333, 0.0037, 0.5524], ["C", 0.1647, 0.1694, 0.5529], ["C", 0.3358, 0.5027, 0.551], ["C", 0.5022, 0.836, 0.5518], ["C", 0.4982, 0.3343, 0.5517], ["C", 0.6702, 0.6686, 0.5516], ["C", 0.8322, 0.0005, 0.5525], ["C", 0.6672, 0.1687, 0.5522], ["C", 0.8319, 0.4994, 0.5523], ["C", 0.999, 0.8343, 0.5518], ["C", 0.9975, 0.3328, 0.5519], ["Si", 0.1648, 0.6662, 0.5119], ["Si", 0.3332, 0.0017, 0.5133], ["Si", 0.1656, 0.1665, 0.5136], ["Si", 0.3339, 0.4995, 0.5118], ["Si", 0.5016, 0.8345, 0.512], ["Si", 0.5, 0.3331, 0.513], ["Si", 0.6685, 0.6672, 0.5131], ["Si", 0.8336, 0.0001, 0.5135], ["Si", 0.6671, 0.1677, 0.5134], ["Si", 0.8324, 0.4993, 0.5133], ["Si", 0.9994, 0.8339, 0.5132], ["Si", 0.9983, 0.332, 0.5132], ["C", 0.1667, 0.5, 0.4999], ["C", 0.3333, 0.8333, 0.4999], ["C", 0.1667, 1.0, 0.4999], ["C", 0.3333, 0.3333, 0.4999], ["C", 0.5, 0.6667, 0.4999], ["C", 0.5, 0.1667, 0.4999], ["C", 0.6667, 0.5, 0.4999], ["C", 0.8333, 0.8333, 0.4999], ["C", 0.6667, 1.0, 0.4999], ["C", 0.8333, 0.3333, 0.4999], ["C", 0.0, 0.6667, 0.4999], ["C", 0.0, 0.1667, 0.4999], ["Si", 0.1667, 0.5, 0.4609], ["Si", 0.3333, 0.8333, 0.4609], ["Si", 0.1667, 1.0, 0.4609], ["Si", 0.3333, 0.3333, 0.4609], ["Si", 0.5, 0.6667, 0.4609], ["Si", 0.5, 0.1667, 0.4609], ["Si", 0.6667, 0.5, 0.4609], ["Si", 0.8333, 0.8333, 0.4609], ["Si", 0.6667, 1.0, 0.4609], ["Si", 0.8333, 0.3333, 0.4609], ["Si", 0.0, 0.6667, 0.4609], ["Si", 0.0, 0.1667, 0.4609], ["C", 0.1667, 0.6667, 0.4479], ["C", 0.3333, 0.0, 0.4479], ["C", 0.1667, 0.1667, 0.4479], ["C", 0.3333, 0.5, 0.4479], ["C", 0.5, 0.8333, 0.4479], ["C", 0.5, 0.3333, 0.4479], ["C", 0.6667, 0.6667, 0.4479], ["C", 0.8333, 0.0, 0.4479], ["C", 0.6667, 0.1667, 0.4479], ["C", 0.8333, 0.5, 0.4479], ["C", 0.0, 0.8333, 0.4479], ["C", 0.0, 0.3333, 0.4479], ["Si", 0.1667, 0.6667, 0.409], ["Si", 0.3333, 0.0, 0.409], ["Si", 0.1667, 0.1667, 0.409], ["Si", 0.3333, 0.5, 0.409], ["Si", 0.5, 0.8333, 0.409], ["Si", 0.5, 0.3333, 0.409], ["Si", 0.6667, 0.6667, 0.409], ["Si", 0.8333, 0.0, 0.409], ["Si", 0.6667, 0.1667, 0.409], ["Si", 0.8333, 0.5, 0.409], ["Si", 0.0, 0.8333, 0.409], ["Si", 0.0, 0.3333, 0.409], ["C", 1.0, 0.5, 0.3962], ["C", 0.1667, 0.8333, 0.3962], ["C", 0.0, 0.0, 0.3962], ["C", 0.1667, 0.3333, 0.3962], ["C", 0.3333, 0.6667, 0.3962], ["C", 0.3333, 0.1667, 0.3962], ["C", 0.5, 0.5, 0.3962], ["C", 0.6667, 0.8333, 0.3962], ["C", 0.5, 1.0, 0.3962], ["C", 0.6667, 0.3333, 0.3962], ["C", 0.8333, 0.6667, 0.3962], ["C", 0.8333, 0.1667, 0.3962], ["Si", 1.0, 0.5, 0.3571], ["Si", 0.1667, 0.8333, 0.3571], ["Si", 0.0, 0.0, 0.3571], ["Si", 0.1667, 0.3333, 0.3571], ["Si", 0.3333, 0.6667, 0.3571], ["Si", 0.3333, 0.1667, 0.3571], ["Si", 0.5, 0.5, 0.3571], ["Si", 0.6667, 0.8333, 0.3571], ["Si", 0.5, 1.0, 0.3571], ["Si", 0.6667, 0.3333, 0.3571], ["Si", 0.8333, 0.6667, 0.3571], ["Si", 0.8333, 0.1667, 0.3571], ["C", 0.1667, 0.6667, 0.3441], ["C", 0.3333, 0.0, 0.3441], ["C", 0.1667, 0.1667, 0.3441], ["C", 0.3333, 0.5, 0.3441], ["C", 0.5, 0.8333, 0.3441], ["C", 0.5, 0.3333, 0.3441], ["C", 0.6667, 0.6667, 0.3441], ["C", 0.8333, 0.0, 0.3441], ["C", 0.6667, 0.1667, 0.3441], ["C", 0.8333, 0.5, 0.3441], ["C", 0.0, 0.8333, 0.3441], ["C", 0.0, 0.3333, 0.3441], ["H", 0.1667, 0.6667, 0.3221], ["H", 0.3333, 0.0, 0.3221], ["H", 0.1667, 0.1667, 0.3221], ["H", 0.3333, 0.5, 0.3221], ["H", 0.5, 0.8333, 0.3221], ["H", 0.5, 0.3333, 0.3221], ["H", 0.6667, 0.6667, 0.3221], ["H", 0.8333, 0.0, 0.3221], ["H", 0.6667, 0.1667, 0.3221], ["H", 0.8333, 0.5, 0.3221], ["H", 0.0, 0.8333, 0.3221], ["H", 0.0, 0.3333, 0.3221], ["Si", 0.0004, 0.4971, 0.9978], ["Si", 0.1657, 0.8328, 0.9987], ["Si", 0.9976, 0.9963, 0.9998], ["Si", 0.1663, 0.3311, 0.9998], ["Si", 0.3346, 0.6606, 0.9996], ["Si", 0.3312, 0.1657, 0.9989], ["Si", 0.5039, 0.4959, 0.0005], ["Si", 0.6657, 0.8306, 0.0096], ["Si", 0.5007, 0.0005, 0.9984], ["Si", 0.6677, 0.3327, 0.0002], ["Si", 0.8377, 0.6689, 0.9984], ["Si", 0.8317, 0.1672, 0.9994], ["C", 0.168, 0.6647, 0.0114], ["C", 0.3341, 0.9992, 0.0119], ["C", 0.1648, 0.1643, 0.0125], ["C", 0.3354, 0.4968, 0.013], ["C", 0.4982, 0.8323, 0.0127], ["C", 0.5, 0.3298, 0.0133], ["C", 0.6691, 0.6651, 0.0134], ["C", 0.8321, 0.0001, 0.0136], ["C", 0.6659, 0.1648, 0.0127], ["C", 0.8353, 0.5007, 0.0121], ["C", 0.0007, 0.8325, 0.013], ["C", 0.9997, 0.3319, 0.0125], ["Si", 0.1661, 0.6655, 0.0509], ["Si", 0.3336, 0.0005, 0.051], ["Si", 0.1668, 0.166, 0.0514], ["Si", 0.3328, 0.4985, 0.0517], ["Si", 0.4985, 0.8335, 0.0526], ["Si", 0.4992, 0.3318, 0.0517], ["Si", 0.6675, 0.6655, 0.0528], ["Si", 0.834, 0.001, 0.0528], ["Si", 0.6661, 0.1667, 0.0515], ["Si", 0.8346, 0.5005, 0.0511], ["Si", 0.0007, 0.8329, 0.0514], ["Si", 0.9996, 0.3336, 0.0513], ["C", 0.1667, 0.5, 0.0647], ["C", 0.3333, 0.8333, 0.0647], ["C", 0.1667, 1.0, 0.0647], ["C", 0.3333, 0.3333, 0.0647], ["C", 0.5, 0.6667, 0.0647], ["C", 0.5, 0.1667, 0.0647], ["C", 0.6667, 0.5, 0.0647], ["C", 0.8333, 0.8333, 0.0647], ["C", 0.6667, 1.0, 0.0647], ["C", 0.8333, 0.3333, 0.0647], ["C", 0.0, 0.6667, 0.0647], ["C", 0.0, 0.1667, 0.0647], ["Si", 0.1667, 0.5, 0.1038], ["Si", 0.3333, 0.8333, 0.1038], ["Si", 0.1667, 1.0, 0.1038], ["Si", 0.3333, 0.3333, 0.1038], ["Si", 0.5, 0.6667, 0.1038], ["Si", 0.5, 0.1667, 0.1038], ["Si", 0.6667, 0.5, 0.1038], ["Si", 0.8333, 0.8333, 0.1038], ["Si", 0.6667, 1.0, 0.1038], ["Si", 0.8333, 0.3333, 0.1038], ["Si", 0.0, 0.6667, 0.1038], ["Si", 0.0, 0.1667, 0.1038], ["C", 0.1667, 0.6667, 0.1168], ["C", 0.3333, 0.0, 0.1168], ["C", 0.1667, 0.1667, 0.1168], ["C", 0.3333, 0.5, 0.1168], ["C", 0.5, 0.8333, 0.1168], ["C", 0.5, 0.3333, 0.1168], ["C", 0.6667, 0.6667, 0.1168], ["C", 0.8333, 0.0, 0.1168], ["C", 0.6667, 0.1667, 0.1168], ["C", 0.8333, 0.5, 0.1168], ["C", 0.0, 0.8333, 0.1168], ["C", 0.0, 0.3333, 0.1168], ["Si", 0.1667, 0.6667, 0.1557], ["Si", 0.3333, 0.0, 0.1557], ["Si", 0.1667, 0.1667, 0.1557], ["Si", 0.3333, 0.5, 0.1557], ["Si", 0.5, 0.8333, 0.1557], ["Si", 0.5, 0.3333, 0.1557], ["Si", 0.6667, 0.6667, 0.1557], ["Si", 0.8333, 0.0, 0.1557], ["Si", 0.6667, 0.1667, 0.1557], ["Si", 0.8333, 0.5, 0.1557], ["Si", 0.0, 0.8333, 0.1557], ["Si", 0.0, 0.3333, 0.1557], ["C", 1.0, 0.5, 0.1685], ["C", 0.1667, 0.8333, 0.1685], ["C", 0.0, 0.0, 0.1685], ["C", 0.1667, 0.3333, 0.1685], ["C", 0.3333, 0.6667, 0.1685], ["C", 0.3333, 0.1667, 0.1685], ["C", 0.5, 0.5, 0.1685], ["C", 0.6667, 0.8333, 0.1685], ["C", 0.5, 1.0, 0.1685], ["C", 0.6667, 0.3333, 0.1685], ["C", 0.8333, 0.6667, 0.1685], ["C", 0.8333, 0.1667, 0.1685], ["Si", 1.0, 0.5, 0.2075], ["Si", 0.1667, 0.8333, 0.2075], ["Si", 0.0, 0.0, 0.2075], ["Si", 0.1667, 0.3333, 0.2075], ["Si", 0.3333, 0.6667, 0.2075], ["Si", 0.3333, 0.1667, 0.2075], ["Si", 0.5, 0.5, 0.2075], ["Si", 0.6667, 0.8333, 0.2075], ["Si", 0.5, 1.0, 0.2075], ["Si", 0.6667, 0.3333, 0.2075], ["Si", 0.8333, 0.6667, 0.2075], ["Si", 0.8333, 0.1667, 0.2075], ["C", 0.1667, 0.6667, 0.2205], ["C", 0.3333, 0.0, 0.2205], ["C", 0.1667, 0.1667, 0.2205], ["C", 0.3333, 0.5, 0.2205], ["C", 0.5, 0.8333, 0.2205], ["C", 0.5, 0.3333, 0.2205], ["C", 0.6667, 0.6667, 0.2205], ["C", 0.8333, 0.0, 0.2205], ["C", 0.6667, 0.1667, 0.2205], ["C", 0.8333, 0.5, 0.2205], ["C", 0.0, 0.8333, 0.2205], ["C", 0.0, 0.3333, 0.2205], ["H", 0.1667, 0.6667, 0.2426], ["H", 0.3333, 0.0, 0.2426], ["H", 0.1667, 0.1667, 0.2426], ["H", 0.3333, 0.5, 0.2426], ["H", 0.5, 0.8333, 0.2426], ["H", 0.5, 0.3333, 0.2426], ["H", 0.6667, 0.6667, 0.2426], ["H", 0.8333, 0.0, 0.2426], ["H", 0.6667, 0.1667, 0.2426], ["H", 0.8333, 0.5, 0.2426], ["H", 0.0, 0.8333, 0.2426], ["H", 0.0, 0.3333, 0.2426], ["O", 0.1631, 0.1088, 0.7848], ["Sr", 0.3341, 0.9927, 0.628], ["Sr", 0.7386, 0.9209, 0.9455], ["Y", 0.8374, 0.8183, 0.6278], ["O", 0.1392, 0.4922, 0.7985], ["O", 0.8401, 0.6649, 0.5997], ["Sr", 0.9523, 0.1606, 0.8701], ["O", 0.4667, 0.9218, 0.8001], ["O", 0.8338, 0.6712, 0.9651], ["Y", 0.7124, 0.2783, 0.8707], ["O", 0.238, 0.6841, 0.8891], ["O", 0.9943, 0.4963, 0.5989], ["O", 0.6517, 0.3336, 0.5993], ["O", 0.8661, 0.7842, 0.7125], ["Sr", 0.0063, 0.8873, 0.8215], ["O", 0.8284, 0.1571, 0.9661], ["O", 0.6861, 0.1715, 0.6598], ["Y", 0.8085, 0.3237, 0.6256], ["Y", 0.5122, 0.15, 0.8039], ["O", 0.1659, 0.1088, 0.7234], ["Sr", 0.3669, 0.5986, 0.6195], ["O", 0.1229, 0.1119, 0.8484], ["Sr", 0.3416, 0.2238, 0.8781], ["Y", 0.64, 0.5246, 0.8225], ["O", 0.5132, 0.4144, 0.7295], ["O", 0.7408, 0.7554, 0.8392], ["O", 0.8031, 0.0769, 0.723], ["O", 0.8101, 0.5816, 0.7904], ["Sr", 0.4747, 0.543, 0.6896], ["Y", 0.827, 0.4994, 0.9381], ["O", 0.3072, 0.1248, 0.6647], ["O", 0.6117, 0.3473, 0.9071], ["O", 0.991, 0.9924, 0.5997], ["O", 0.4785, 0.3463, 0.7934], ["O", 0.3026, 0.7594, 0.6423], ["O", 0.1609, 0.8348, 0.9655], ["O", 0.5082, 0.6577, 0.9096], ["O", 0.3444, 0.4193, 0.6494], ["O", 0.6851, 0.0495, 0.8581], ["O", 0.4249, 0.7231, 0.8409], ["Sr", 0.5874, 0.9575, 0.7524], ["Sr", 0.0723, 0.9322, 0.931], ["O", 0.3307, 0.1701, 0.9652], ["Sr", 0.2395, 0.3096, 0.8151], ["O", 0.6542, 0.7661, 0.6581], ["Sr", 0.4074, 0.9267, 0.8678], ["Y", 0.0795, 0.6687, 0.631], ["O", 0.7773, 0.4901, 0.8509], ["O", 0.9706, 0.9891, 0.9673], ["Y", 0.7522, 0.8904, 0.6957], ["Y", 0.4911, 0.3653, 0.6288], ["O", 0.9946, 0.4856, 0.964], ["Sr", 0.6795, 0.6684, 0.7528], ["Sr", 0.6955, 0.6229, 0.8853], ["O", 0.5071, 0.51, 0.5973], ["Y", 0.4936, 0.1731, 0.9398], ["O", 0.2199, 0.3757, 0.9054], ["Sr", 0.1304, 0.197, 0.6301], ["Sr", 0.3001, 0.7925, 0.935], ["O", 0.4874, 0.133, 0.7535], ["Sr", 0.6156, 0.9515, 0.6341], ["Y", 0.0158, 0.5833, 0.8767], ["Sr", 0.8984, 0.275, 0.6913], ["O", 0.4478, 0.4562, 0.8528], ["Y", 0.1019, 0.9883, 0.686], ["O", 0.9447, 0.4808, 0.658], ["O", 0.3321, 0.1823, 0.6], ["O", 0.1718, 0.3407, 0.9662], ["O", 0.898, 0.3811, 0.9071], ["O", 0.9949, 0.7832, 0.657], ["Y", 0.3435, 0.2203, 0.7529], ["O", 0.3556, 0.6599, 0.9662], ["O", 0.9185, 0.0724, 0.9153], ["Y", 0.8433, 0.583, 0.6846], ["O", 0.3427, 0.0202, 0.9086], ["O", 0.5249, 0.5003, 0.9676], ["O", 0.6693, 0.3288, 0.9666], ["O", 0.7381, 0.2678, 0.7982], ["Y", 0.6442, 0.8862, 0.825], ["Y", 0.9985, 0.2851, 0.9351], ["O", 0.5046, 0.9976, 0.5977], ["O", 0.6361, 0.4546, 0.6651], ["O", 0.8317, 0.168, 0.6003], ["O", 0.1602, 0.8277, 0.5975], ["O", 0.9272, 0.6793, 0.9056], ["O", 0.18, 0.373, 0.5975], ["O", 0.9522, 0.378, 0.8521], ["O", 0.8053, 0.4114, 0.712], ["O", 0.5037, 0.9947, 0.9643], ["Sr", 0.7077, 0.3797, 0.7561], ["O", 0.4951, 0.1702, 0.8485], ["Y", 0.3516, 0.5663, 0.877], ["Y", 0.3682, 0.4927, 0.9417], ["Y", 0.9257, 0.4651, 0.8134], ["O", 0.9484, 0.0364, 0.666], ["O", 0.6646, 0.8239, 0.5991], ["Y", 0.2739, 0.7098, 0.8108], ["Sr", 0.9632, 0.041, 0.7545], ["Sr", 0.5402, 0.2346, 0.6934], ["O", 0.1026, 0.7136, 0.8334], ["O", 0.7356, 0.8862, 0.7829], ["O", 0.5671, 0.7586, 0.7223]]}, "definitions": "The barrier for holes is the channel's valence edge less the insulator's, and that for electrons is the insulator's conduction edge less the channel's. By our own rule, the glass's valence edge passes over one filled level for every 20 anions, which in oxides usually puts it 0.2 to 0.7 eV under the highest, and with nitrogen can put it further. Its conduction edge passes over up to as many empty levels that are spread over fewer than ten atoms.", "run_times": ["r²SCAN and HSE06 on the channel's crystal (8 atoms): 8 s on 16 vCPUs (Intel Xeon).", "melt, quench and vibrations of the glass with PET-MAD, 6 runs (99 atoms): 1,031 to 2,502 s each on 4 vCPUs (AMD EPYC).", "r²SCAN relaxation of the glass in the DFT code, 6 runs (99 atoms): 324 to 626 s each on 16 vCPUs (AMD EPYC, Intel Xeon).", "levels of the glass in the DFT code, once with HSE06 and twice with dielectric-dependent PBE0, 6 runs (99 atoms): 222 to 485 s each on 16 vCPUs (AMD EPYC, Intel Xeon).", "melt and quench of the insulator on the channel with PET-MAD, 10 runs (270 atoms): 1,021 to 1,315 s each on 16 vCPUs (AMD EPYC).", "r²SCAN relaxation of the stack in the DFT code, 10 runs (366 atoms): 287 to 1,108 s each on 16 vCPUs (Intel Xeon)."]}